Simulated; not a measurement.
{"formula": "LiNpClF4", "space_group": "C2/m", "property": "magnetic ordering temperature, exchange couplings and magnons", "method": {"name": "r²SCAN+U (U = 1 eV on Np) fit to collinear orders' energies, with a classical Monte Carlo", "program": "The DFT code and UppASD 6.0.2", "known_error": "Our tests had too few crystals with such spins to give its error."}, "notes": ["These values belong to the calculated collinear order, which may well not be the real one, and another order would have others.", "The couplings are from the energies of collinear orders, with the relaxed crystal held. 16 runs were made, in cells of up to 28 atoms. The k-meshes have 24 to 48 points.", "The Curie–Weiss temperature is much rougher than an ordering temperature, and can have the wrong sign where couplings compete.", "With the same couplings, quantum spins S would have mean-field and Curie–Weiss temperatures (S + 1)/S times as large as these classical ones.", "With a U the couplings and magnons may still be too strong. Classical spins order too low, which can hide that in the temperature.", "The remaining notes are on the crystal's structure and ground state.", "The ground state's moments on neptunium are the spins alone, without the orbital moments that spin–orbit coupling brings. The real moments on neptunium, and their order, may be quite different, or they may vanish.", "r²SCAN+U can choose the wrong magnetic order, or give one to a crystal that really has none."], "caution": "Some of these results are doubtful; see the notes after them.", "structure": {"cell": {"a": 10.276, "b": 7.101, "c": 6.889, "beta": 107.56}, "sites": [["Li", "4i", 0.1303, 0, 0.2744], ["Np", "4i", 0.2703, 0, 0.8749], ["Cl", "4i", 0.4948, 0, 0.2359], ["F", "4i", 0.0552, 0, 0.8249], ["F", "4i", 0.1983, 0, 0.5519], ["F", "8j", 0.2125, 0.1878, 0.1474]], "relaxed_in": "r²SCAN+U (U = 1 eV on Np)", "starting_structure": "a calculated one from the Alexandria database"}, "values": {"curie_temperature_K": null}, "ground_state": {"method": "r²SCAN+U", "program": "dft", "energy_above_hull_meV_per_atom": 19, "magnetic_order": "ferromagnetic", "kind_of_order_is_decided_in_this_method": false}, "notes_on_the_results": {"notes": ["Because of the f moments of Np, none of the figures below is given as a value.", "They are fitted to E = −Σ J e·e over pairs of unit vectors, so a positive J favours parallel spins. There are 7 couplings, out to 6.9 Å, which take in those of longer bonds. Of the couplings, 3 are too small to tell from none, and taken as none. The fit misses the energies by 0.01 meV per spin, where those energies span 0.45 meV per spin. The spins are Np 3.0 μB, by the orders' net moments. Spin–orbit coupling is left out, and the functional describes the f moments of Np badly, so what follows may be far from the truth. One of the orders lies 0.08 meV per spin below the calculated order.", "The chief couplings in meV, each with the first atom's number of such neighbours: Np–Np +0.15 (2 at 4.02 Å), −0.11 (1 at 4.51 Å), +0.01 (4 at 6.25 Å), +0.01 (2 at 6.89 Å).", "All of one atom's couplings add up to: Np +0.25 meV.", "Cooled in UppASD, the model ends in another collinear order, 0.08 meV per spin below this order. That gain is 38.5% of the cooled state's energy. In that state the Np–Np pairs at 4.51 Å that are parallel in this order have a mean cosine of −1.00, and the Np–Np pairs at 6.25 Å that are parallel in this order have a mean cosine of −1.00.", "In a classical Monte Carlo (UppASD) the cooled state orders at 0.82 K, against 1.6 K in mean field. That state isn't the collinear order that was calculated. The Curie–Weiss temperature is +0.97 K for these classical spins.", "The remaining notes are on the crystal's structure and ground state.", "The magnetic order is undecided, since the lowest states are too close to rank with confidence.", "The gap depends on the order: in r²SCAN+U and on the same k-points, another state, with opposed spins and no net moment, has a gap that is 0.16 eV wider."]}, "run_times": {"this_property": ["r²SCAN+U single point, 2 runs (14 atoms, 48 k-points, spin-polarised): 69 s to 3.1 min each on 4 vCPUs (Intel Xeon).", "r²SCAN+U single point, 14 runs (28 atoms, spin-polarised): from 14 s to 79 s (both of those: 24 k-points) on 16 vCPUs, summing to 11 min.", "UppASD, classical Heisenberg Monte Carlo temperature scan with the model's ground state (2 spins and 9 couplings per cell, supercells of some thousands of spins): 29 s on 16 vCPUs (AMD EPYC).", "Together these used 3.2 vCPU-hours."]}}